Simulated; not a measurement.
{"formula": "Ca3GaSb3", "space_group": "Pnma", "property": "relaxed structure and formation energy", "method": {"name": "r²SCAN+rVV10", "program": "dft"}, "notes": ["A learned potential took the relaxation's first steps, and DFT finished it. No distortion of lower symmetry was looked for, except any that an order of spins or orbitals brings, so the crystal may be unstable against one.", "The values with spin–orbit coupling rest on a further run, with no atom moved. All the others leave it out.", "The hull is built from a list of measured and predicted phases of these elements, in the same method. Most of those were relaxed by a learned potential and then loosely by DFT, which in a few left the potential's cell as it was.", "A label such as Ca1 counts that element's sites, in the structure's order.", "The formation energy is relative to fcc Ca, α-Ga and rhombohedral Sb.", "Our list of phases has no other structure of this formula, so none was compared.", "Its band edges weren't searched for again with spin–orbit coupling, so its gap with that may be too wide. Its two gaps alone don't show whether spin–orbit coupling has inverted the bands."], "caution": "Some of these results are doubtful; see the notes after them.", "values": {"formation_energy_eV_per_atom": -0.99, "energy_above_hull_meV_per_atom": 2, "cohesive_energy_eV_per_atom": 3.57, "band_gap_eV": 0.0, "states_at_fermi_level_per_eV_per_atom": 0.008, "unenhanced_sommerfeld_coefficient_mJ_per_K2_per_mol_of_atoms": 0.019, "density_g_per_cm3": 4.52, "volume_Å3_per_atom": 29.13, "magnetic_order": "none", "formation_energy_with_spin_orbit_eV_per_atom": -0.991, "band_gap_with_spin_orbit_eV": 0.12, "dimensions_of_bonding": 3, "is_polar": false, "nearest_neighbours_Å": {"Ga–Sb": 2.71, "Ca–Sb": 3.11}, "neighbours": {"Ca1": "6 Sb at 3.15 to 3.39 Å and 1 Ca at 3.63 Å", "Ca2": "5 Sb (2 at 3.11, 1 at 3.17 and 2 at 3.22 Å), 2 Ga at 3.17 Å and 1 Ca at 3.63 Å [1 more Sb at 3.85 Å]", "Ca3": "6 Sb (2 at 3.15, 1 at 3.29 and 3 at 3.35 Å) [octahedron, angles 81 to 96°]", "Ga": "4 Sb (1 at 2.71, 1 at 2.74 and 2 at 2.75 Å) and 2 Ca at 3.17 Å", "Sb1": "2 Ga at 2.75 Å (109° apart) and 5 Ca at 3.17 to 3.39 Å [1 more Ca at 3.85 Å]", "Sb2 and Sb3": "1 Ga at 2.71 to 2.74 Å and 6 Ca at 3.11 to 3.35 Å"}, "lowest_mixture_of_other_formulas": [{"formula": "Ca5Ga2Sb6", "space_group": "Pbam", "share_of_atoms": 0.464, "formation_energy_eV_per_atom": -0.92, "structure_is_from": "the Materials Project"}, {"formula": "Ca11GaSb9", "space_group": "Iba2", "share_of_atoms": 0.375, "formation_energy_eV_per_atom": -1.167, "structure_is_from": "the Materials Project"}, {"formula": "CaGaSb", "space_group": "Cmcm", "share_of_atoms": 0.161, "formation_energy_eV_per_atom": -0.79, "structure_is_from": "Alexandria"}], "energy_above_that_mixture_meV_per_atom": 2}, "structure": {"cell": {"a": 12.807, "b": 4.47, "c": 14.249}, "sites": [["Ca", "4c", 0.0574, 0.25, 0.1121], ["Ca", "4c", 0.2738, 0.25, 0.2763], ["Ca", "4c", 0.3511, 0.25, 0.9942], ["Ga", "4c", 0.0699, 0.25, 0.7038], ["Sb", "4c", 0.0401, 0.25, 0.3492], ["Sb", "4c", 0.1161, 0.25, 0.8913], ["Sb", "4c", 0.2574, 0.25, 0.616]], "relaxed_in": "r²SCAN+rVV10", "before_relaxation": {"source": "a guess, made by putting other elements into another crystal's structure, and relaxing or resizing it with learned potentials", "space_group": "Pnma", "cell": {"a": 12.873, "b": 4.503, "c": 14.291}, "sites": [["Ca", "4c", 0.058, 0.25, 0.1132], ["Ca", "4c", 0.2753, 0.25, 0.277], ["Ca", "4c", 0.3491, 0.25, 0.9966], ["Ga", "4c", 0.0669, 0.25, 0.7022], ["Sb", "4c", 0.0412, 0.25, 0.3508], ["Sb", "4c", 0.1144, 0.25, 0.8909], ["Sb", "4c", 0.258, 0.25, 0.6179]]}}, "notes_on_the_results": {"notes": ["The states at the Fermi level are averaged over about 0.1 eV. The mesh of k-points doesn't resolve so few, so they and the Sommerfeld coefficient are only rough.", "The relaxed crystal is itself among the listed phases, one built by analogy with a form of Ca₃AlSb₃.", "No moments survive from a start with parallel spins.", "Any gap is under 0.05 eV, as the valence and conduction bands touch or nearly do.", "Its bands, in r²SCAN+rVV10, touch or overlap only slightly, and that functional can close a real gap."], "on_the_method": {"known_error": "On compounds with a large volume per atom in our tests, it missed measured formation enthalpies by 0.06 eV per atom and volumes by 1.7% on average. Its competing phases and elements may have used any of our builds. Put on one zero, their energies agreed within 0.13 meV per atom in nine of ten, but about one magnetic run in fifty ended in another state."}}, "run_times": {"relaxation_and_ground_state": ["The learned potential PET-MAD, first guess at the structure, which DFT may not use (28 atoms): 15 s on 4 vCPUs (Intel Xeon).", "r²SCAN+rVV10 single point, 4 runs (28 atoms): from 18 s (60 k-points, light settings) to 33 s (126 k-points) on 16 vCPUs (AMD EPYC), summing to 1.7 min.", "r²SCAN+rVV10 relaxation (28 atoms, 60 k-points, 5 steps): 42 s on 16 vCPUs (AMD EPYC).", "r²SCAN+rVV10 single point with band energies, 3 runs (28 atoms, 81 k-points): from 24 s (bands at 7 k-points) to 68 s (bands at 87 k-points) on 16 vCPUs (AMD EPYC), summing to 2.0 min.", "r²SCAN+rVV10 single point with density of states (28 atoms, 24 k-points, 192-point k-mesh for the density of states): 48 s on 16 vCPUs (AMD EPYC).", "r²SCAN+rVV10+SOC single point with density of states (28 atoms, 24 k-points, 192-point k-mesh for the density of states): 21 min on 16 vCPUs (AMD EPYC).", "r²SCAN+rVV10+SOC single point with band energies (28 atoms, 24 k-points, bands at 13 k-points): 55 s on 16 vCPUs (AMD EPYC).", "Together these used 7.1 vCPU-hours."]}}